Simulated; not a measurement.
{"step": "Hf(NH2)(HI)I3* → Hf(NH2)I3* + HI*", "face": "HfN(100)", "about": "Part of a network of reactions for the thermal atomic layer deposition of HfN on itself. The slab was cut from the crystal at rev-vdW-DF2's lattice (a = 4.529 Å), and is 6.9 Å thick, with its lowest 50% of atoms held and Hf and N outermost. In rev-vdW-DF2 it had the lowest surface energy of 6 endings with the film's own formula, of 6 low-index faces that aren't polar, each in its smallest cell. In rev-vdW-DF2's tests of this slab with Cl, CO and an adatom, a finer k-mesh than the energies' moved an energy of adsorption by up to 0.02 eV (1.1%), a wider cell (where the site was the same) by 0.01 eV (0.6%), and more held layers by 0.07 eV (3.0%), where the percentages are of those energies' mean size. Its low work function can bring the program's warning of density in the vacuum, but 7.5 Å more vacuum moved the energies of NH₃, NH₂ and Br by at most 0.001 eV (0.1% of their binding). Vibrations are taken on a rigid slab, so by the reduced mass the stretch of a bond to one of its N, other than H's, can be a quarter or more too low.", "method": "Plane-wave PAW DFT in our DFT code. rev-vdW-DF2 made the structures and vibrations, from starts that learned potentials proposed, and r²SCAN+rVV10, optB88-vdW and RPBE are single points on those structures. optB88-vdW is close kin to rev-vdW-DF2, so their agreement shows little, and RPBE has no dispersion, so it binds large fragments too weakly. A star marks what is adsorbed. Each fragment is alone in its cell on a clean face, where a film that grows is crowded and rough. Energies are electronic, with no zero-point energy unless they say so. The slab is Hf40N40, with its lowest 40 atoms held, in a cell of 1.03 nm² by 25 Å, with a dipole correction. Its k-mesh is 2×2 shifted for structures and 3×3 for energies, which are extrapolated from a Gaussian smearing of 0.2 eV. Each energy had a search for lower electronic states. rev-vdW-DF2's also tested for a magnet, and the other methods have spin only where it found one. Wavenumbers are with the slab held still, so by the reduced mass the stretch of a bond to one of its atoms is too low, by up to about half where that atom is much the lighter. Reactants and products are each at their lowest found, and apart, from runs that aren't among those timed here. Atoms count as bonded within 1.22 times the sum of their covalent radii plus 0.1 Å, and hollows of different stacking aren't told apart.", "search": "The learned potential PET-MAD began 18 scans and 40 guesses with the bonds half made, and refined the lowest, which it also tried at 24 other places. Another learned potential climbed from 32 copies of the lowest tops. DFT tried 2 of the lowest paths, and a lower one may exist. Moves between sites and conformers are taken to be faster than the step. One calculator jumped between all these structures, which is the likely cause of any warning on its trajectory's energy.", "known_errors": ["Against 15 barriers of small molecules on Ru, Rh, Ir and NiAl, derived from measurements (three are those of functionals that match molecular beams, one of them RPBE), the mean absolute error was 0.41 eV (46% of the mean size) in rev-vdW-DF2, 0.50 (55%) in r²SCAN+rVV10, 0.35 (39%) in optB88-vdW and 0.16 (18%) in RPBE. On average rev-vdW-DF2 put the 7 from the gas 0.56 eV (77%) too low, the 5 splittings on the surface 0.29 eV (31%) too low and the 3 recombinations 0.28 eV (22%) too high. In rev-vdW-DF2, 29 differences between them of over 0.2 eV (0.87 on average) were 58% off, and 86% had the right sign. So rev-vdW-DF2 missed our pass mark (0.2 eV and 25%, with differences under 50% off and 85% right in sign). RPBE met it. Trends between faces are barely tested. No measured case had a halogen, a precursor or a large ligand, or was on Mo or a silicide.", "In all 26 whole reactions that were checked against tabulated enthalpies (of metal halides, carbonyls and RuO₄), all four methods put the way from the gaseous precursor to the film too far uphill, by a mean 1.6 to 1.9 eV a molecule (47% to 57% of the mean size). Their spread doesn't show this error, and how it's shared among the steps is unknown.", "A random 162 steps were searched again on PET-MAD alone, about three times as hard and from another seed. In rev-vdW-DF2 its top was over 0.1 eV lower (about 14% of a typical barrier) in 24, and that much higher in 11. Only 10 of the lower ones were converged saddles that lead to the products, and those were at most 0.5 eV lower.", "As a test of the program alone, VASP made r²SCAN+rVV10 single points on the same structures for 1099 steps of smaller fragments without spin. Its barriers differed from our DFT code's by a mean 0.004 eV (0.6% of their mean size), and by at most 0.03."], "outcome": "On the lowest proposed path DFT couldn't converge this step's saddle, so the barrier is only an estimate, which may be too high or too low. The top is no stationary point: DFT relaxed it with its reacting coordinates held where PET-MAD's path was highest, and with springs on any other bond within the adsorbate that was about to part. ", "in_rev-vdW-DF2": {"apart": {"Hf(NH2)(HI)I3*": "Hf to 4 Hf and 1 N; I to 1 Hf (×3); N to 1 Hf", "Hf(NH2)I3*": "Hf to 4 Hf and 1 N; I to 1 Hf (×3); N to 1 Hf"}, "at_the_top": {"bonds_to_the_slab_Å": {"Hf1–N(s)": [2.13], "Hf1–Hf(s)": [3.15, 3.18, 3.19, 3.19], "I4–Hf(s)": [2.99], "I5–Hf(s)": [3.01], "I6–Hf(s)": [2.98], "N7–Hf(s)": [2.26]}, "own_bonds_Å": {"I2–H3": 1.64, "Hf1–I4": 2.86, "Hf1–I5": 2.89, "Hf1–I6": 2.92, "Hf1–N7": 2.19, "N7–H8": 1.03, "N7–H9": 1.03}, "bader_charge_e": -0.81, "bader_charges_e": {"Hf1": 1.67, "I2": 0.0, "H3": -0.04, "I4": -0.6, "I5": -0.59, "I6": -0.62, "N7": -1.33, "H8": 0.35, "H9": 0.35}, "work_function_eV": {"clean": 2.87, "with_it": 3.68}, "d_band_centre_of_the_bonded_atoms_when_clean_eV": 1.44, "largest_move_of_a_slab_atom_Å": 0.16, "wavenumbers_cm-1": "9i 16 29 33 41 47 63 72 82 85 89 114 131 153 167 178 185 247 364 470 514 663 691 1481 2052 3336 3404", "structure_Å": "Hf1 0.00 0.00 2.17; I2 -2.75 0.34 5.92; H3 -2.32 -0.89 4.92; I4 1.10 2.53 2.93; I5 -1.30 -2.46 2.94; I6 2.53 -1.24 2.93; N7 -1.97 0.96 2.27; H8 -1.99 1.87 2.74; H9 -2.73 0.41 2.68; Hf(s) 2.07 -1.03 -0.01; Hf(s) -1.02 -2.07 -0.03; Hf(s) 1.05 2.06 -0.02; Hf(s) -2.04 1.03 0.01; N(s) 0.00 0.00 0.04"}}, "notes": ["HI* has no energy, as it relaxed to H* + I*.", "In RPBE the top lies below the reactants or the products, so the barrier is only the rise to the higher of those."], "doubts": ["Some of these results are doubtful; see the notes after them."], "notes_on_the_results": {"doubts": ["No minimum was found for HI on this face, so the barrier leaves out the products. With HI as a gas they lie 0.32 eV above the reactants in rev-vdW-DF2, and 0.18 eV above this top, so freeing it takes at least that much more."]}, "run_times": ["a search for a fragment's poses with the learned potential PET-MAD (89 atoms): 768 s on 16 vCPUs (Intel Xeon).", "a search for a step's saddles with the learned potential PET-MAD (89 atoms): 839 s on 16 vCPUs (Intel Xeon).", "rev-vdW-DF2 search for a saddle and its ends in our DFT code, with the learned potential PET-MAD choosing the steps (89 atoms): 2,352 s on 16 vCPUs (AMD EPYC).", "rev-vdW-DF2 relaxation of a slab in our DFT code (80 atoms): 41 s on 16 vCPUs (AMD EPYC).", "rev-vdW-DF2 single point on a slab in our DFT code, with a search for lower electronic states, 3 runs (80 to 89 atoms): 50 to 641 s each on 16 vCPUs (AMD EPYC, Intel Xeon).", "r²SCAN+rVV10 single point on a slab in our DFT code, with a search for lower electronic states, 2 runs (80 to 89 atoms): 185 to 265 s each on 16 vCPUs (AMD EPYC, Intel Xeon).", "optB88-vdW single point on a slab in our DFT code, with a search for lower electronic states, 2 runs (80 to 89 atoms): 68 to 80 s each on 16 vCPUs (AMD EPYC).", "RPBE single point on a slab in our DFT code, with a search for lower electronic states, 2 runs (80 to 89 atoms): 60 to 67 s each on 16 vCPUs (AMD EPYC).", "searches for saddles and their ends with a learned potential, and not DFT (89 atoms): 35 s on one shared H100.", "rev-vdW-DF2 force constants of an adsorbate by finite differences in our DFT code, 2 runs (89 atoms): 517 to 660 s each on 16 vCPUs (AMD EPYC)."]}